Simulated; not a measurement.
{"formula": "Y2(CO3)3", "space_group": "I2_13", "property": "piezoelectric response", "method": {"name": "r²SCAN, from the Berry phases and stresses of strained cells, the Born charges and the vibrations at Γ, at 0 K", "program": "dft", "known_error": "In our tests of r²SCAN on three crystals like wurtzite, d₃₃ was 2 to 20% from the measured one, and a soft crystal's coefficients, or those whose electrons' and atoms' parts largely cancel, can be much further off."}, "notes": ["The coefficients are the independent ones of one domain, in Voigt's notation, with x along a and y in the plane of a and b. e is for a held strain, and d for a free crystal. Both change sign in the inverted crystal.", "The remaining notes are on the crystal's structure and ground state.", "The gap in r²SCAN is typically 20 to 30% too narrow, by our tests."], "structure": {"cell": {"a": 9.12}, "sites": [["Y", "8a", 0.0281, 0.0281, 0.0281], ["C", "12b", 0.3371, 0, 0.25], ["O", "12b", 0.4778, 0, 0.25], ["O", "24c", 0.0032, 0.3723, 0.2694]], "relaxed_in": "r²SCAN", "starting_structure": "a guess, made by putting other elements into another crystal's structure, and relaxing or resizing it with learned potentials"}, "values": {"largest_longitudinal_e_C_per_m2": 0.12, "largest_longitudinal_d_pC_per_N": 3.1, "largest_shear_d_pC_per_N": 5.4, "size_of_hydrostatic_d_pC_per_N": 0.0, "largest_longitudinal_g_mV_m_per_N": 47.7, "largest_thickness_coupling_k2_percent": 0.2, "largest_shear_thickness_coupling_k2_percent": 0.9, "largest_clamped_film_e31f_C_per_m2": 0.17, "largest_harvesting_figure_GPa": 0.42, "e_C_per_m2": {"e14": -0.1}, "d_pC_per_N": {"d14": -5.4}, "elastic_constants_GPa": {"C11": 152, "C12": 28.8, "C44": 19.2}}, "ground_state": {"method": "r²SCAN", "program": "dft", "energy_above_hull_meV_per_atom": 0, "magnetic_order": "none"}, "notes_on_the_results": {"notes": ["The longitudinal e is largest in size along [111], at −0.12 C/m². Of that, −0.03 comes from the electrons with the atoms held, and −0.09 from the atoms' shifts, to which the vibration at 119 cm⁻¹ (61% Y and 37% O, by kinetic energy) gives −0.12.", "A plate's most nearly longitudinal thickness vibration has a coupling k² of up to 0.2%, with the plate's normal along [111]. Along it, the static permittivity with the cell held is 7.4, and the stiffness against stretching is 95 GPa. A shear thickness vibration's k² is up to 0.9%, with the normal along (x, y, z) = (0.71, 0.00, 0.71). Its motion is along (x, y, z) = (0.00, 1.00, 0.00), with an e of 0.10 C/m² in size and a stiffness at zero field of 19.2 GPa. The static permittivity along that normal is 7.4.", "In a film that its substrate holds in the plane, the transverse coefficient e₃₁,f, which is the charge on its faces for a stretch in the plane, is up to 0.17 C/m² in size, with the film's normal along (x, y, z) = (0.39, 0.39, 0.84). With that normal, e₃₁,f is +0.17 C/m² for a stretch along (x, y, z) = (0.71, −0.71, 0.00), against +0.05 for one across that. Of the +0.17, +0.05 comes from the electrons with the atoms held, and +0.12 from the atoms' shifts, to which the vibration at 119 cm⁻¹ (61% Y and 37% O, by kinetic energy) gives +0.17. The harvesting figure e₃₁,f²/ε is up to 0.42 GPa, with the normal along (x, y, z) = (0.39, 0.39, 0.84), where the film's relative permittivity is 7.4.", "In size, the largest longitudinal d is 3.1 pC/N, along [111]. The largest voltage coefficient g of a plate with electrodes on its faces, which is d over the free crystal's permittivity, both along its normal, is 47.7 mV m/N, along [111]. The largest shear coefficient of any cut is 5.4 pC/N in size, with the field along [001], and the shear in the plane normal to the field. The crystal isn't polar, so an equal pressure on all sides gives no polarisation."]}, "run_times": {"this_property": ["r²SCAN DFPT Γ-point phonons, permittivity and Born charges with their ground state (28 atoms, 3×3×3 k-mesh, further k-points of its own for the field's response): 43 s on 16 vCPUs (AMD EPYC).", "r²SCAN single point with Berry-phase polarisation (28 atoms, 4×4×4 k-mesh): 15 s on 4 vCPUs (AMD EPYC).", "r²SCAN single point with Berry-phase polarisation, 2 runs (28 atoms, 4×4×4 k-mesh): 10 to 11 s each on 16 vCPUs (AMD EPYC).", "Together these used 18 vCPU-minutes."]}}